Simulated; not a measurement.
{"formula": "Tl2Te3", "space_group": "Cc", "property": "the gap, split-off energies, and Rashba and valley splittings of an insulator", "method": {"name": "a study of the band edges with spin–orbit coupling, starting from the crystal as relaxed in r²SCAN+rVV10", "program": "dft", "settings": {"functional": "r2SCAN"}, "run_in": "r²SCAN with spin–orbit coupling", "as_run": ["The DFT code calculated the crystal again in r²SCAN with spin–orbit coupling, self-consistently and with no atom moved."], "in_general": "The DFT code finds the band edges self-consistently with spin–orbit coupling, on the ground state's structure. A Rashba or other linear coefficient is half the slope at which the spins' branches part, from where time reversal joins them. In r²SCAN, split-off energies lie typically 5% under the measurements in Carrier and Wei (arXiv:cond-mat/0403409). One giant Rashba splitting matches Sakano's photoemission (arXiv:1205.3005). The gaps are too narrow. The DFT code gives the levels and spins. Our own scripts take their differences and slopes, and take the crystal field out of a split-off energy by Hopfield's model."}, "notes": ["The DFT code calculated the crystal again in r²SCAN with spin–orbit coupling, self-consistently and with no atom moved."], "structure": {"cell": {"a": 12.005, "b": 6.732, "c": 10.298, "beta": 123}, "sites": [["Tl", "4a", 0, 0.0127, 0], ["Tl", "4a", 0.0747, 0.4112, 0.7403], ["Te", "4a", 0.266, 0.2326, 0.5206], ["Te", "4a", 0.2852, 0.3537, 0.1375], ["Te", "4a", 0.3308, 0.0511, 0.8013]], "relaxed_in": "r²SCAN+rVV10", "starting_structure": "a calculated one from the Materials Project"}, "values": {"band_gap_with_spin–orbit_coupling_in_r²SCAN_in_eV": 0.34, "split-off_energy_of_the_valence_edge_in_r²SCAN_in_eV": null, "spin_splitting_at_the_valence_edge_in_r²SCAN_in_meV": 170, "linear_coefficient_of_the_valence_edge's_spin_splitting_in_r²SCAN_in_eV_Å": null, "share_of_Rashba's_pattern_in_the_valence_edge's_spins_in_r²SCAN_in_%": null, "share_of_the_valence_edge's_spins_on_one_axis_in_r²SCAN_in_%": null, "overall_share_of_the_valence_edge's_spins_on_one_axis_in_r²SCAN_in_%": null, "split-off_energy_of_the_conduction_edge_in_r²SCAN_in_eV": null, "spin_splitting_at_the_conduction_edge_in_r²SCAN_in_meV": 121, "linear_coefficient_of_the_conduction_edge's_spin_splitting_in_r²SCAN_in_eV_Å": null, "share_of_Rashba's_pattern_in_the_conduction_edge's_spins_in_r²SCAN_in_%": null, "share_of_the_conduction_edge's_spins_on_one_axis_in_r²SCAN_in_%": null, "overall_share_of_the_conduction_edge's_spins_on_one_axis_in_r²SCAN_in_%": null, "valley_splitting_of_the_valence_edge_in_r²SCAN_in_meV": 170}, "notes_on_the_results": {"notes": ["Band gap with the coupling: 0.34 eV, indirect, from a point near k = (0.42, 0, −0.58) to a point near k = (0, 0.41, 0), against 0.52 eV without it. Here k is in the reciprocal axes of the conventional cell.", "Without the coupling, neither edge is a threefold level that lies clear of the other bands, so no split-off energy is given.", "Spins at the valence edge: the band's two branches lie 170 meV apart, with their spins along [0 1 0]. The edge is a valley away from the k-points at which time reversal makes them meet, so it has no linear coefficient. Of such points the band comes nearest to the edge at the zone-boundary point k = (0.5, 0.5, 0), 309 meV lower, near which its branches part by 2αk, with α of 0.39 eV Å along [3 3 1], 0.24 roughly along [1 −3 0], and next to nothing at right angles to both.", "Spins at the conduction edge: the band's two branches lie 121 meV apart, with their spins along [2 0 1]. The edge is a valley away from the k-points at which time reversal makes them meet, so it has no linear coefficient. Of such points the band comes nearest to the edge at the zone-boundary point k = (0.5, 0.5, −0.5), 347 meV higher, near which its branches part by 2αk, with α of 0.61 eV Å roughly along [1 3 0], 0.18 roughly along [1 −2 −3], and next to nothing at right angles to both."]}, "run_times": {"this_calculation": ["r²SCAN single point, 2 runs (10 atoms): 9 s (36 k-points) and 28 s (108 k-points) on 4 vCPUs (Intel Xeon 6975P-C).", "r²SCAN single point with band energies, 4 runs (10 atoms, 60 k-points): from 19 s (bands at 35 k-points) to 70 s (bands at 115 k-points) on 4 vCPUs, summing to 2.4 min.", "r²SCAN+SOC single point with band energies (10 atoms, 48 k-points, with a search for the band edges over many further k-points): 74 s on 16 vCPUs (AMD EPYC).", "Together these used 32 vCPU-minutes."]}}